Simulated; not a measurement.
{"formula": "Ni2TaSn", "space_group": "P6_3/mmc", "property": "Bader charges", "method": {"name": "r²SCAN, with Bader's analysis of the density", "program": "our DFT code", "known_error": "In our tests on over 100 crystals, our DFT code's and VASP's mean charges of an element differed by 0.01 e in the median, and by about 0.3 e at most, in perchlorates, where our DFT code's match a calculation with all the electrons."}, "notes": ["A Bader charge is not an oxidation state: in a salt it's usually smaller, and in an alloy it also counts how the atoms share the space.", "Our own script averages the atoms' charges, and gives any maximum of the density on a bond between two like atoms of a non-metal or metalloid to those atoms.", "Electrons between the atoms, as in an electride, count as an atom's unless the density has a maximum there.", "The values leave out spin–orbit coupling."], "values": {"mean_charges_e": {"Ni": -0.68, "Ta": 1.26, "Sn": 0.1}, "mean_basin_volumes_Å3": {"Ni": 13.2, "Ta": 14.8, "Sn": 17.8}}, "structure": {"cell": {"a": 4.177, "c": 7.798}, "sites": [["Ni", "4f", "1/3", "2/3", 0.5947], ["Ta", "2c", "1/3", "2/3", 0.25], ["Sn", "2a", 0, 0, 0]], "relaxed_in": "r²SCAN", "starting_structure": "a calculated one from the Alexandria database"}, "ground_state": {"method": "r²SCAN", "program": "our DFT code", "energy_above_hull_meV_per_atom": 56, "magnetic_order": "none"}, "run_times": {"this_property": ["Our DFT code, r²SCAN single point with Bader charges (8 atoms, 1,008 k-points): 31 s on 4 vCPUs (AMD EPYC)."]}}